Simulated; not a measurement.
{"material": "amorphous C₈₂Si₁₈ at 2.842 g/cm³", "family": "covalent amorphous films", "design": {"base": "C", "second": "Si", "second_percent": 18, "third": null, "third_percent": 0, "fourth": null, "fourth_percent": 0, "packing": 95}, "nominal_atomic_percent": {"C": 82.0, "Si": 18.0}, "method": "Learned potentials (NEPs) cooled 6 melts of about 100 atoms (starting temperature 4300 to 4700 K) at 41 to 150 K/ps, at the design's density. Of several coolings of each, the amorphous one of lowest energy was annealed by the learned potential PET-MAD. The amorphous ones were 3 from NEP89. r²SCAN+rVV10 then relaxed each glass's atoms at 0 K. Springs hindered gas molecules from forming while it was hot, and where there is Si they also hinder any O from bonding to C or H. The density is an input. So fast a quench leaves far more dangling bonds than a real film has, and the composition may really crystallise or unmix. VASP then calculated the cells in r²SCAN+rVV10 at one k-point, without spin. A cell counts as relaxed if no force is over 0.15 eV/Å. A learned potential proposes how the ions follow a strain or a field, and directions in which it slides are pinned. That can leave one cell's modulus a fifth too high. The moduli are Voigt's averages, an upper bound. Neighbours are counted within 0.4 Å of the sum of their covalent radii but not across four-membered rings, and their means are over the atoms other than hydrogen. The mean bond length averages each kind of bond's median, and leaves out bonds to hydrogen. The formation energy is from the elements' crystals and molecules, whose runs had their own cutoff and k-meshes, with no correction. The electrons' responses are plain r²SCAN's. The spectrum is of independent electrons on a finer mesh, with the empty bands raised by HSE06's shift. The index is at 633 nm, from ε∞ in a finite field, with that spectrum's dispersion. A defect's absorption can pull a cell's index below √ε∞.", "check_against_measurements": {"summary": "Against measurements on deposited films, at their measured densities, this method's mean error, and its root-mean-square error in a change, were: Young's modulus 15% high and 31% (9 cases, and 4 with no value); index 31% high and 76% (10 cases, and 7 with no value); dielectric constant κ 4% low and 23% (13 cases, and 1 with no value). Over amorphous materials of all sorts, they were 1% high and 2% for 50 bond lengths, and 1% high and 13% for 53 coordination numbers. The index did no better than predicting no change. No formation energy or thermal conductivity was compared.", "properties": {"Young's modulus": {"bar": "missed, with an error in a change of 31%, against a bar of 22% and 143% for predicting no change", "least_change_taken_as_resolved": "37%"}, "dielectric constant κ": {"bar": "missed, with an error in a change of 23%, against a bar of 15% and 40% for predicting no change", "least_change_taken_as_resolved": "27%"}, "mean bond length": {"bar": "missed, with an error in a change of 2.7% among films, against a bar of 2% and 22% for predicting no change", "least_change_taken_as_resolved": "4%"}, "mean coordination number": {"bar": "missed, with an error in a change of 13% (15% among films), against a bar of 10% and 69% for predicting no change", "least_change_taken_as_resolved": "17%"}}, "failed": {"refractive index": "an error in a change of 76%, against a bar of 3.5% and 18% for predicting no change"}}, "density_g_per_cm3": {"mean": 2.842, "standard_error": 0.0, "cells": 3}, "youngs_modulus_gpa": {"mean": 343.2, "standard_error": 14.926, "cells": 3}, "mean_coordination": {"mean": 3.567, "standard_error": 0.033, "cells": 3}, "mean_bond_length_angstrom": {"mean": 1.66, "standard_error": 0.014, "cells": 3}, "formation_energy_ev_per_atom": {"mean": 0.559, "standard_error": 0.015, "cells": 3}, "pressure_gpa": {"mean": 6.109, "standard_error": 2.497, "cells": 3}, "reuss_lower_bound_on_youngs_modulus_gpa": 316.755, "neighbours": {"C": {"C": {"number": 2.756, "median_distance_angstrom": 1.481}, "Si": {"number": 0.679, "median_distance_angstrom": 1.906}}, "Si": {"C": {"number": 3.093, "median_distance_angstrom": 1.906}, "Si": {"number": 1.074, "median_distance_angstrom": 2.342}}}, "notes_on_the_results": {"remarks": ["3 of the 6 melts ended with crystallites or stacked layers, and are left out.", "Cell 2 gave no response to a field. The electrons didn't reach self-consistency.", "Cell 3 gave no response to a field. The electrons didn't reach self-consistency.", "HSE06's highest filled and lowest empty levels at Γ, which may be a defect's, lie 0.30, 0.35 eV apart in the cells. It puts the six levels on each side of the gap 0.48 eV further apart, on average, than r²SCAN does."]}, "run_times": ["melt and quenches on learned NEPs in LAMMPS, and an anneal on PET-MAD-S 1.6, 6 runs (100 atoms): 5,479 to 6,831 s each on 4 vCPUs (AMD EPYC).", "r²SCAN+rVV10 relaxation in VASP, 3 runs (100 atoms): 264 to 340 s each on 16 vCPUs (AMD EPYC, Intel Xeon).", "a step, with no result, 2 runs: 1,531 to 3,329 s each on 16 vCPUs (AMD EPYC, Intel Xeon).", "r²SCAN+rVV10 elastic constants in VASP, 3 runs (100 atoms): 440 to 724 s each on 16 vCPUs (AMD EPYC, Intel Xeon).", "HSE06 levels in VASP, 2 runs (100 atoms): 44 to 75 s each on 16 vCPUs (Intel Xeon).", "r²SCAN optical spectrum in VASP, 2 runs (100 atoms): 287 to 314 s each on 16 vCPUs (AMD EPYC)."]}